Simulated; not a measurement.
{"formula": "La2Fe2Sn2C", "space_group": "C2/m", "property": "plasma frequency and Fermi velocity", "method": {"name": "r²SCAN", "program": "The DFT code and BoltzTraP2 26.3.1", "known_error": "In our tests on 28 metals, its plasma frequencies missed the measured ones by 13% in the median and were mostly too high, most of all in the magnets Fe and FeSn, at 1.7 and 2.6 times the measured."}, "notes": ["BoltzTraP2 interpolated the bands from 8104 irreducible k-points. The sums over the Fermi surface are at 300 K, without spin–orbit coupling, averaged over magnetic domains. The plasma frequency is Drude's, unscreened. All electrons are taken to have one mean free path λ, which isn't calculated. Correlations that make electrons heavier are left out.", "These are the figures of the magnetic order that is given, and can change much with that order.", "The remaining notes are on the crystal's structure and ground state.", "r²SCAN puts the magnetic metals Cr, Fe and Co too low in energy beside many of their compounds, so one that has been made can seem unstable, most of all where that element is among its competing phases.", "r²SCAN can give a metal moments that are too large, or that the real one lacks, and can choose the wrong order."], "caution": "Some of these results are doubtful; see the notes after them.", "values": {"plasma_frequency_eV": 0.84, "rms_fermi_velocity_1e5_m_per_s": 2.06, "resistivity_times_mean_free_path_1e-16_ohm_m2": 173, "lowest_plasma_frequency_eV": 0.68, "highest_plasma_frequency_eV": 0.98, "resistivity_times_mean_free_path_along_best_axis_1e-16_ohm_m2": 138, "resistivity_times_mean_free_path_along_worst_axis_1e-16_ohm_m2": 238}, "structure": {"cell": {"a": 11.735, "b": 4.377, "c": 7.588, "beta": 128.97}, "sites": [["La", "4i", 0.4474, 0, 0.1744], ["Fe", "4i", 0.1816, 0, 0.2726], ["Sn", "4i", 0.1681, 0, 0.6138], ["C", "2a", 0, 0, 0]], "relaxed_in": "r²SCAN", "starting_structure": "a calculated one from the Alexandria database"}, "ground_state": {"method": "r²SCAN", "program": "dft", "energy_above_hull_meV_per_atom": 102, "magnetic_order": "antiferromagnetic"}, "notes_on_the_results": {"notes": ["The plasma frequency is 0.98 eV along b, 0.82 at 20° from the normal to the ab plane and 0.68 at 20° from a, with a root mean square of 0.84. On their own k-mesh, these sums have 0.14 states per eV and atom at the Fermi level.", "The resistivity times λ is 138 × 10⁻¹⁶ Ω m² along b, 169 at 24° from [101] and 238 at 6° from [10−1], with a harmonic mean of 173.", "In this method it has few carriers, whose number rests on a slight overlap of the bands, so these figures are only rough.", "The remaining notes are on the crystal's structure and ground state.", "In its magnetic order, a distortion strains the crystal by up to 0.5% and shifts atoms by up to 0.02 Å, which is averaged out in the structure that is given."]}, "run_times": {"this_property": ["r²SCAN single point with band energies, 26 runs (14 atoms, 384 k-points, spin-polarised): from 63 s (bands at 136 k-points) to 5.3 min (bands at 562 k-points) on 16 vCPUs, summing to 66 min.", "BoltzTraP2, band interpolation and Boltzmann transport, 4 runs (14 atoms, 12 bands): from 4 s (136 irreducible k-points) to 64 s (2,810 irreducible k-points) on 4 vCPUs (AMD EPYC), summing to 81 s.", "BoltzTraP2, band interpolation and Boltzmann transport (14 atoms, 12 bands, 8,104 irreducible k-points): 3.2 min on 32 vCPUs (AMD EPYC).", "Together these used 19 vCPU-hours."]}}